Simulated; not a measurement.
{"material": "amorphous SiO₂/largely crystalline HfO₂ with an oxide layer of 50% Mo and 50% Pm", "family": "dipole layers between amorphous silica and largely crystalline hafnia", "design": {"dopant": "Mo", "codopant": "Pm", "share": 50}, "added_cations_1e14_per_cm2": {"Mo": 3.63, "Pm": 3.63}, "method": "Learned potentials made this structure. NEP89 quenched the two films, and PET-MAD relaxed them, and then, with every mass set to 25 u, melted the middle of the stack at 5000 K, held it at 3200 K for 4.5 ps, cooled it to 1400 K in 9 ps and then to 100 K, and relaxed it. r²SCAN in our DFT code at 500 eV (PAW, Γ point, dipole correction) then relaxed it for up to 12 steps, towards 0.12 eV/Å. Atoms tagged 0 stayed where the potentials put them, and those tagged 2 moved as one body. The undoped stacks' and crystalline oxides' values were calculated beforehand in our DFT code, with the same PAW files. A threshold shift is the vacuum step of a blank, which is the same stack with a layer of HfO₂, less this stack's. The learned potential is poor for open 4f shells, so it melted La in place of Pm, and only the DFT relaxation tells the two apart. There Pm is trivalent, with its 4f electrons held in the core, so their levels are left out of the gap.", "check_against_measurements": "This method missed its check: for six elements, differences between mean shifts were 0.32 V off, where 0.25 was allowed and predicting no change gives 0.44. That supports a large change's direction, and not its size. The other quantities are unchecked. No measured shift was compared for Mo. No measured shift was compared for Pm.", "limits": "There is no silicon channel, gate metal or fixed charge, and the layer was put at the interface by hand. The potentials have no explicit long-range electrostatics. PET-MAD's energies favour large dipoles more than r²SCAN's do, so it probably exaggerates differences between layers. The slab's free faces can set its gap. The melt's height is fixed by an assumed volume for each oxide, which the added thickness mostly repeats.", "note": "This is one small glass. Its step scatters from glass to glass by 0.6 to 1.2 V, depending on the layer, so only the mean of many is a prediction. A state's shares are as our DFT code divides it among the atoms, and another division would give other shares.", "caution": "Some of these results are doubtful; see the notes after them.", "zero_of_the_shifts": "The blank only adds HfO₂ to HfO₂, which should shift nothing, yet its vacuum step lies 0.26 ± 0.05 V from that of the stack with no layer, for an unknown cause. So the zero of these shifts is unsure by about that much, and those from the blank were mostly more negative than the measured ones.", "threshold_shift_of_all_cells_V": {"mean": -0.366, "standard_error": 0.074, "cells": 124, "mean_from_the_stack_with_no_layer": -0.095}, "r2SCAN": {"vacuum_step_hafnia_less_silica_eV": -1.557, "slab_gap_eV": 2.392, "highest_filled_state_shares": {"O": 0.95, "Si": 0.03, "Hf": 0.0, "Mo": 0.0, "Pm": 0.01}, "lowest_empty_state_shares": {"O": 0.36, "Si": 0.0, "Hf": 0.04, "Mo": 0.59, "Pm": 0.0}, "threshold_shift_V": -0.036, "largest_force_left_eV_per_angstrom": 1.033, "dopants": {"Mo": {"effective_coordination_number": 4.19, "oxygen_bond_angstrom": 1.821, "share_of_its_oxygens_on_Si": 0.06, "share_of_its_oxygens_on_Hf": 0.56}, "Pm": {"effective_coordination_number": 4.93, "oxygen_bond_angstrom": 2.323, "share_of_its_oxygens_on_Si": 0.42, "share_of_its_oxygens_on_Hf": 0.37}}, "Si_O_Si_bridges": 44, "oxygens_on_one_Si": 8, "O_O_bonds": 0}, "structure_from_the_learned_potentials": {"cell_angstrom": [10.5, 10.5, 30.0], "elements": "O O O Si O O Si O O Si Si Si O O Si Si O Si O Si O Si Si Si O O Si O Si O O O Si Si O O Si O O Si O O Si O O O O O O O O O O Si O Si Si O O Si O O O O O O O O Si O O O O O O O Hf Hf Hf Hf Hf Hf O Hf O Hf O O O O Hf O Hf O O O Hf O O Hf O O O O O O Hf Hf O O O O Hf Hf O O O O O O O O O O Hf O O O O O Hf Hf Hf Hf O Hf O Hf O O O O O Hf O O O O Mo O O O O Mo O O O Pm O O O O Pm O Pm Mo O Pm Mo O", "tags": "10010000100000111011110111110010001010000100001011110011000110000111010121122221211111121222112222112211111121212121211121222121221122221212122111111111111111111111111111", "positions_angstrom": [[1.296, 10.45, 12.983], [1.394, 6.51, 7.45], [8.62, 4.161, 5.192], [0.547, 6.317, 10.902], [8.257, 10.079, 8.732], [5.277, 7.773, 5.664], [3.845, 8.242, 6.232], [9.301, 0.424, 6.631], [4.961, 8.366, 10.172], [4.896, 7.31, 8.943], [1.675, 0.043, 8.818], [8.517, 4.153, 8.32], [9.757, 8.275, 7.364], [2.667, 0.768, 7.781], [8.353, 10.098, 10.397], [6.902, 2.269, 11.067], [5.621, 2.434, 12.038], [6.628, 7.547, 6.518], [4.4, 5.902, 9.599], [2.526, 0.115, 11.946], [4.052, 2.148, 9.932], [7.467, 7.701, 12.129], [4.367, 3.67, 6.235], [4.542, 8.216, 11.744], [9.658, 0.044, 11.214], [10.02, 5.133, 11.46], [8.446, 4.881, 11.221], [0.778, 7.391, 12.04], [2.022, 5.938, 6.067], [6.277, 7.185, 8.085], [7.863, 8.587, 10.842], [3.202, 4.806, 6.101], [3.911, 0.792, 6.77], [8.727, 9.536, 7.282], [6.509, 2.703, 9.552], [3.847, 7.892, 7.836], [9.929, 4.736, 15.327], [3.892, 2.138, 5.812], [4.679, 3.568, 7.824], [0.535, 7.675, 8.17], [0.061, 2.708, 6.361], [8.086, 3.294, 11.661], [7.195, 4.681, 5.863], [7.486, 8.92, 6.45], [1.434, 8.998, 8.414], [0.747, 5.16, 5.35], [10.038, 6.19, 14.732], [3.81, 9.864, 5.99], [10.482, 7.036, 9.557], [7.269, 0.708, 11.003], [8.356, 7.99, 13.42], [3.066, 1.649, 12.255], [7.202, 4.192, 7.401], [10.064, 4.243, 6.012], [7.532, 6.052, 11.877], [3.453, 5.604, 10.903], [5.148, 2.332, 8.753], [7.341, 6.294, 5.802], [0.371, 0.977, 8.617], [4.1, 2.616, 11.486], [2.138, 0.063, 10.368], [2.702, 7.331, 5.478], [9.688, 4.899, 7.463], [8.979, 2.593, 8.437], [5.714, 4.137, 5.385], [1.908, 5.543, 10.473], [3.784, 4.193, 11.611], [8.185, 4.947, 9.649], [9.943, 1.676, 7.485], [3.701, 6.837, 11.933], [5.21, 1.019, 7.766], [3.69, 9.498, 12.221], [10.002, 0.785, 24.808], [10.1, 1.823, 20.99], [1.106, 4.153, 19.071], [1.253, 3.178, 22.792], [3.005, 4.596, 23.273], [1.253, 1.933, 24.38], [8.258, 7.178, 24.383], [8.278, 8.168, 20.609], [6.505, 4.597, 23.272], [8.29, 2.842, 20.736], [6.453, 0.574, 17.408], [10.028, 0.347, 19.558], [3.344, 0.361, 17.315], [3.075, 0.36, 19.436], [4.837, 4.686, 18.846], [8.264, 8.427, 22.8], [9.119, 0.243, 14.695], [1.254, 5.706, 22.992], [10.005, 9.842, 23.286], [1.256, 8.428, 22.799], [1.349, 2.988, 20.692], [9.908, 4.358, 21.061], [10.008, 8.474, 24.762], [3.004, 8.476, 24.756], [8.254, 1.931, 24.378], [3.002, 3.228, 24.748], [2.366, 5.184, 16.801], [8.282, 10.331, 16.471], [10.003, 3.227, 24.753], [4.753, 0.458, 22.989], [7.119, 5.465, 17.3], [0.612, 7.042, 18.279], [4.76, 9.617, 19.338], [3.011, 7.073, 20.636], [4.626, 8.205, 20.729], [4.667, 3.126, 20.618], [4.756, 5.71, 22.984], [3.064, 1.793, 20.875], [6.502, 3.227, 24.744], [3.024, 4.248, 21.172], [3.002, 9.844, 23.282], [6.485, 0.366, 19.525], [3.009, 6.033, 24.801], [3.745, 2.932, 16.74], [8.256, 0.454, 22.993], [6.433, 1.862, 20.921], [4.943, 5.914, 15.865], [9.989, 9.529, 21.114], [3.004, 0.788, 24.804], [6.616, 9.546, 21.162], [1.252, 0.456, 22.995], [4.751, 3.184, 22.789], [6.504, 9.845, 23.281], [6.535, 4.355, 21.028], [6.506, 6.034, 24.8], [10.196, 10.402, 17.483], [8.26, 3.178, 22.791], [8.256, 5.707, 22.989], [10.043, 5.46, 19.27], [6.705, 5.497, 19.324], [4.752, 1.934, 24.374], [4.757, 7.18, 24.379], [10.005, 6.032, 24.805], [10.006, 4.593, 23.277], [8.274, 4.021, 18.982], [1.256, 7.179, 24.384], [6.282, 7.099, 20.465], [6.507, 8.476, 24.753], [2.92, 9.622, 21.152], [4.755, 8.432, 22.797], [6.502, 0.787, 24.802], [1.357, 8.091, 20.744], [3.876, 7.183, 18.007], [8.364, 6.666, 19.202], [1.619, 8.585, 16.086], [1.31, 9.379, 19.096], [7.876, 3.68, 16.902], [0.284, 3.452, 14.839], [4.94, 1.014, 15.141], [9.458, 8.315, 16.435], [8.309, 1.388, 19.314], [4.73, 1.402, 16.768], [1.286, 1.508, 19.084], [8.261, 9.459, 19.09], [8.267, 4.3, 15.165], [0.121, 8.343, 13.877], [6.306, 2.985, 16.764], [7.011, 8.967, 15.964], [5.921, 8.019, 12.591], [8.813, 2.163, 16.861], [9.996, 1.444, 13.057], [4.751, 1.695, 19.062], [7.264, 6.954, 15.381], [0.48, 8.59, 17.362], [9.919, 4.694, 17.012], [1.366, 2.978, 17.014], [3.987, 5.626, 17.305], [10.212, 6.97, 20.742]]}, "structure_after_r2SCAN": {"cell_angstrom": [10.5, 10.5, 30.0], "elements": "O O O Si O O Si O O Si Si Si O O Si Si O Si O Si O Si Si Si O O Si O Si O O O Si Si O O Si O O Si O O Si O O O O O O O O O O Si O Si Si O O Si O O O O O O O O Si O O O O O O O Hf Hf Hf Hf Hf Hf O Hf O Hf O O O O Hf O Hf O O O Hf O O Hf O O O O O O Hf Hf O O O O Hf Hf O O O O O O O O O O Hf O O O O O Hf Hf Hf Hf O Hf O Hf O O O O O Hf O O O O Mo O O O O Mo O O O Pm O O O O Pm O Pm Mo O Pm Mo O", "tags": "10010000100000111011110111110010001010000100001011110011000110000111010121122221211111121222112222112211111121212121211121222121221122221212122111111111111111111111111111", "positions_angstrom": [[1.368, 10.401, 12.964], [1.394, 6.51, 7.45], [8.62, 4.161, 5.192], [0.584, 6.347, 10.841], [8.257, 10.079, 8.732], [5.277, 7.773, 5.664], [3.845, 8.242, 6.232], [9.301, 0.424, 6.631], [4.991, 8.364, 10.17], [4.896, 7.31, 8.943], [1.675, 0.043, 8.818], [8.517, 4.153, 8.32], [9.757, 8.275, 7.364], [2.667, 0.768, 7.781], [8.377, 10.096, 10.377], [6.938, 2.251, 11.042], [5.671, 2.447, 12.02], [6.628, 7.547, 6.518], [4.404, 5.904, 9.599], [2.597, 0.094, 11.926], [4.066, 2.155, 9.938], [7.541, 7.657, 12.029], [4.367, 3.67, 6.235], [4.602, 8.195, 11.743], [9.682, 0.041, 11.19], [10.017, 5.225, 11.45], [8.474, 4.859, 11.202], [0.917, 7.563, 11.772], [2.022, 5.938, 6.067], [6.277, 7.185, 8.085], [7.916, 8.561, 10.768], [3.202, 4.806, 6.101], [3.911, 0.792, 6.77], [8.727, 9.536, 7.282], [6.527, 2.682, 9.533], [3.847, 7.892, 7.836], [10.485, 4.7, 14.819], [3.892, 2.138, 5.812], [4.679, 3.568, 7.824], [0.535, 7.675, 8.17], [0.061, 2.708, 6.361], [8.141, 3.268, 11.617], [7.195, 4.681, 5.863], [7.486, 8.92, 6.45], [1.434, 8.998, 8.414], [0.747, 5.16, 5.35], [10.796, 6.068, 14.151], [3.81, 9.864, 5.99], [10.442, 6.965, 9.488], [7.285, 0.685, 10.992], [8.533, 7.778, 13.263], [3.142, 1.614, 12.27], [7.202, 4.192, 7.401], [10.064, 4.243, 6.012], [7.472, 5.975, 11.867], [3.476, 5.592, 10.914], [5.148, 2.332, 8.753], [7.341, 6.294, 5.802], [0.371, 0.977, 8.617], [4.14, 2.614, 11.492], [2.176, 0.061, 10.36], [2.702, 7.331, 5.478], [9.688, 4.899, 7.463], [8.979, 2.593, 8.437], [5.714, 4.137, 5.385], [1.932, 5.518, 10.479], [3.809, 4.183, 11.628], [8.184, 4.953, 9.641], [9.943, 1.676, 7.485], [3.785, 6.808, 11.955], [5.21, 1.019, 7.766], [3.763, 9.485, 12.219], [10.429, 0.667, 24.203], [10.526, 1.741, 20.344], [1.477, 4.044, 18.537], [1.68, 3.06, 22.187], [3.432, 4.477, 22.668], [1.68, 1.814, 23.775], [8.686, 7.059, 23.778], [8.673, 8.008, 20.038], [6.932, 4.478, 22.668], [8.68, 2.754, 20.136], [6.799, 0.246, 16.805], [10.458, 0.292, 18.926], [3.799, 0.29, 16.663], [3.499, 0.187, 18.836], [5.492, 3.989, 18.329], [8.691, 8.308, 22.195], [9.26, -0.187, 14.484], [1.682, 5.588, 22.388], [10.433, 9.723, 22.681], [1.683, 8.309, 22.195], [1.803, 2.868, 20.1], [10.312, 4.259, 20.5], [10.436, 8.355, 24.157], [3.431, 8.357, 24.151], [8.681, 1.812, 23.773], [3.429, 3.11, 24.143], [2.934, 5.158, 16.631], [8.455, 9.585, 16.206], [10.43, 3.108, 24.148], [5.18, 0.339, 22.384], [7.588, 5.23, 16.681], [1.189, 6.976, 18.021], [5.155, 9.382, 18.712], [3.404, 6.936, 19.953], [5.027, 8.016, 20.135], [5.14, 2.91, 20.048], [5.183, 5.592, 22.38], [3.468, 1.622, 20.249], [6.929, 3.108, 24.139], [3.471, 4.093, 20.565], [3.429, 9.725, 22.677], [6.884, 0.196, 18.986], [3.436, 5.914, 24.196], [4.256, 2.919, 16.334], [8.683, 0.335, 22.389], [6.871, 1.712, 20.375], [5.283, 5.16, 15.144], [10.387, 9.448, 20.446], [3.431, 0.669, 24.199], [7.044, 9.443, 20.575], [1.679, 0.337, 22.39], [5.178, 3.065, 22.184], [6.931, 9.726, 22.676], [7.002, 4.264, 20.447], [6.933, 5.915, 24.195], [10.578, 10.114, 16.935], [8.687, 3.06, 22.187], [8.684, 5.588, 22.384], [10.444, 5.388, 18.762], [6.967, 5.469, 18.696], [5.18, 1.815, 23.769], [5.184, 7.061, 23.774], [10.432, 5.913, 24.2], [10.433, 4.475, 22.672], [8.707, 3.93, 18.401], [1.683, 7.06, 23.779], [6.754, 6.978, 20.055], [6.934, 8.357, 24.148], [3.353, 9.462, 20.557], [5.182, 8.314, 22.192], [6.929, 0.668, 24.197], [1.746, 7.952, 20.099], [5.365, 6.335, 17.689], [8.738, 6.522, 18.64], [2.024, 8.424, 15.55], [1.8, 9.323, 18.516], [8.489, 3.519, 16.432], [0.797, 3.335, 14.431], [5.401, 1.012, 14.584], [9.929, 7.907, 16.063], [8.683, 1.246, 18.721], [5.238, 1.262, 16.233], [1.722, 1.413, 18.406], [8.552, 9.273, 18.415], [8.843, 4.227, 14.653], [0.248, 8.291, 13.662], [6.988, 2.678, 16.207], [7.254, 8.203, 15.799], [6.021, 8.013, 12.552], [9.76, 2.289, 16.484], [10.085, 1.257, 13.067], [5.215, 1.406, 18.5], [7.307, 6.36, 14.745], [0.945, 8.412, 16.877], [10.469, 4.755, 16.496], [1.739, 2.99, 16.558], [4.642, 4.916, 16.751], [10.54, 6.882, 20.279]]}, "notes_on_the_results": {"known_limit": "Where our DFT code holds a lanthanide's 4f shell in the core, it uses pslibrary's PAW files with an added f projector. That projector was set by agreement with VASP, so a repeat in VASP isn't wholly independent. "}, "run_times": ["melt and quench of 2 cells with the learned potential PET-MAD, 64 runs (170 atoms): 2,472 to 7,018 s each on 4 vCPUs (AMD EPYC, Intel Xeon).", "r²SCAN relaxation in our DFT code, 126 runs (170 atoms): 130 to 1,284 s each on 16 vCPUs (AMD EPYC, Intel Xeon).", "HSE06 single point in our DFT code, 4 runs (170 atoms): 498 to 1,972 s each on 16 vCPUs (AMD EPYC, Intel Xeon)."]}